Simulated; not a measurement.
{"formula": "Tl2NiIrO6", "space_group": "C2/m", "property": "altermagnetism and spin splitting", "method": {"name": "r²SCAN+U (U = 2.4 eV on Ni)", "program": "dft", "known_error": "Its classing of a given order agreed with a second analysis for all 137 antiferromagnets in our tests, so it is as sure as the calculated order and structure."}, "notes": ["These values belong to the calculated collinear order, which may well not be the real one, and another order would have others.", "In the calculated order, spins are opposed in all of the Ir–Ni pairs at 3.87 Å and in none at 3.94 Å. The real crystal's pattern can be another.", "The values leave out spin–orbit coupling.", "The remaining notes are on the crystal's structure and ground state.", "A non-collinear magnetic order, of which none was calculated, may be lower.", "The magnetic orders were compared without spin–orbit coupling, which is strong on Ir, and can change which is lowest.", "r²SCAN+U can choose the wrong magnetic order, or give one to a crystal that really has none."], "caution": "The crystal's structure or ground state is in some doubt; see the notes after the results.", "values": {"is_altermagnet": false, "largest_spin_moment_within_a_sphere_μB": 1.69}, "structure": {"cell": {"a": 9.465, "b": 5.506, "c": 5.453, "beta": 123.67}, "sites": [["Tl", "4i", 0.2556, 0, 0.7795], ["Ni", "2a", 0, 0, 0], ["Ir", "2d", 0, 0.5, 0.5], ["O", "4i", 0.2625, 0, 0.3872], ["O", "8j", 0.0691, 0.2548, 0.8138]], "relaxed_in": "r²SCAN+U (U = 2.4 eV on Ni)", "starting_structure": "a calculated one from the Alexandria database"}, "ground_state": {"method": "r²SCAN+U", "program": "dft", "energy_above_hull_meV_per_atom": 83, "magnetic_order": "antiferromagnetic", "kind_of_order_is_decided_in_this_method": false}, "notes_on_the_results": {"notes": ["It isn't an altermagnet, since a translation takes one spin's atoms to the other's, which makes the two spins' bands the same at every k-point. None of the orders that were searched is one.", "The remaining notes are on the crystal's structure and ground state.", "The magnetic order is undecided, since the lowest states are too close to rank with confidence.", "The crystal comes out as a metal with its U, which suits insulators: a U favours moments, and an order of charges or orbitals that would open a gap can be missed.", "Spin–orbit coupling takes the ground state's density of states at the Fermi level from 0.10 to 0.13 per eV per atom."]}}